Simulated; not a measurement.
{"formula": "RbEu2F8", "space_group": "C2/m", "property": "altermagnetism and spin splitting", "method": {"name": "r²SCAN", "program": "dft", "known_error": "Its classing of a given order agreed with a second analysis for all 137 antiferromagnets in our tests, so it is as sure as the calculated order and structure."}, "notes": ["The remaining notes are on the crystal's structure and ground state.", "r²SCAN can make the volume of a compound of divalent Eu 5% too small. It also binds trivalent Eu too weakly, by about 0.6 eV for each Eu atom beyond its usual error, in our test against measurement.", "r²SCAN can choose the wrong magnetic order in a metal."], "caution": "The crystal's structure or ground state is in some doubt; see the notes after the results.", "values": {"is_altermagnet": false, "largest_spin_moment_within_a_sphere_μB": 5.64}, "structure": {"cell": {"a": 6.965, "b": 10.933, "c": 4.371, "beta": 97.29}, "sites": [["Rb", "2a", 0, 0, 0], ["Eu", "4h", 0, 0.3263, 0.5], ["F", "4g", 0, 0.2732, 0], ["F", "4i", 0.4025, 0, 0.2413], ["F", "8j", 0.1895, 0.1473, 0.5642]], "relaxed_in": "r²SCAN", "starting_structure": "a guess, made by putting other elements into another crystal's structure, and relaxing or resizing it with learned potentials"}, "ground_state": {"method": "r²SCAN", "program": "dft", "energy_above_hull_meV_per_atom": 1, "magnetic_order": "antiferromagnetic"}, "notes_on_the_results": {"notes": ["In the calculated order, spins are parallel out to 3.86 Å, and opposed in all of the Eu–Eu pairs at 4.37 Å and in all at 5.49 Å. The real crystal's pattern can be another.", "It isn't an altermagnet, since a translation takes one spin's atoms to the other's, which makes the two spins' bands the same at every k-point. None of the orders that were searched is one.", "The remaining notes are on the crystal's structure and ground state.", "Its Eu has a moment of about 6 μB, which marks it as trivalent, or nearly so. The real trivalent ion has no moment in its ground state, since its orbital moment, which is left out here, cancels its spin. r²SCAN also puts its one empty majority-spin 4f level at or just above the Fermi level, which closes any real gap or makes it far too narrow.", "Against the structure on which the magnetic orders were first compared, the lowest one's relaxation strains the crystal by up to 1.1%.", "The ground state's Fermi level lies about 0.1 eV below a gap of about 0.5 eV, with 2 holes between them for every 22 atoms. r²SCAN puts europium's filled 4f states too high, which often closes a gap. In that functional the crystal's electrons nearly fill whole bands, so the real one may well be a semiconductor."]}}